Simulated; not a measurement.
{"formula": "Cs2Ba3(P2O7)2", "space_group": "P2_12_12_1", "property": "the band gap in LAK, TASK, mTASK or HLE17, semilocal stand-ins for a hybrid", "method": {"name": "a meta-GGA made for gaps, starting from the crystal as relaxed in r²SCAN", "program": "VASP 6.6.1", "settings": {"functional": "TASK"}, "run_in": "TASK", "in_general": "Each meta-GGA is self-consistent on the ground state's structure and magnetic order, without spin–orbit coupling. Against measured gaps, our mean signed errors for s–p semiconductors and for insulators over 4.5 eV were: TASK +0.1 and −0.5 eV, mTASK +0.4 and +0.5, LAK −0.2 and −2.4, HLE17 −0.3 and −1.7, and r²SCAN −0.6 and −2.5. All were low for oxides with empty d shells, and TASK averaged −0.7 in oxides and fluorides. VASP gives the levels, and our own scripts find the band edges. Any check in GPAW calls Libxc through a wrapper of our own for LAK and HLE17, and makes some of its PAW files afresh."}, "values": {"band_gap_in_TASK_in_eV": 7.8, "excess_of_the_least_direct_gap_over_the_band_gap_in_TASK_in_eV": 0}, "structure": {"cell": {"a": 9.017, "b": 9.641, "c": 18.807}, "sites": [["Cs", "4a", 0.0825, 0.1936, 0.127], ["Cs", "4a", 0.2288, 0.6663, 0.8285], ["Ba", "4a", 0.0644, 0.0309, 0.508], ["Ba", "4a", 0.0842, 0.1464, 0.8854], ["Ba", "4a", 0.2501, 0.6671, 0.1631], ["P", "4a", 0.0197, 0.8731, 0.0109], ["P", "4a", 0.1058, 0.9564, 0.714], ["P", "4a", 0.1195, 0.9558, 0.2951], ["P", "4a", 0.2153, 0.5902, 0.4936], ["O", "4a", 0.0034, 0.4832, 0.7254], ["O", "4a", 0.0318, 0.3076, 0.5585], ["O", "4a", 0.0361, 0.4877, 0.2299], ["O", "4a", 0.0463, 0.7649, 0.0681], ["O", "4a", 0.0886, 0.8145, 0.6809], ["O", "4a", 0.1139, 0.0735, 0.6598], ["O", "4a", 0.1162, 0.7156, 0.5045], ["O", "4a", 0.1173, 0.4655, 0.458], ["O", "4a", 0.1475, 0.9936, 0.3728], ["O", "4a", 0.1451, 0.9767, 0.0012], ["O", "4a", 0.1661, 0.3898, 0.9369], ["O", "4a", 0.1761, 0.8095, 0.2803], ["O", "4a", 0.2202, 0.4657, 0.0626], ["O", "4a", 0.2284, 0.0584, 0.2499]], "relaxed_in": "r²SCAN", "starting_structure": "a measured one from the Crystallography Open Database"}, "notes_on_the_results": {"notes": ["Band gap in TASK, by VASP, on the structure that r²SCAN gave: 7.80 eV, direct, at Γ.", "Band gap in r²SCAN itself, by our DFT code in the ground state: 5.53 eV, direct, at Γ."]}, "run_times": {"this_calculation": ["VASP, TASK ground state and band-edge search (92 atoms, 8 k-points): 3.5 h on 16 vCPUs (AMD EPYC)."]}}